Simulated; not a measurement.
{"material": "amorphous Mg₀.₈Hf₀.₂O₀.₈₇N₀.₂₂ on Ge", "family": "amorphous insulators on silicon, germanium and other cubic channels", "design": {"channel": "Ge", "host": "Mg", "guest": "Hf", "share": 0.2, "nitrogen": 0.2}, "what": "one cell of amorphous Mg₀.₈Hf₀.₂O₀.₈₇N₀.₂₂", "formula": "Hf12Mg48N14O51", "method": "Quenched from the melt with the learned potential PET-MAD, which also gave the vibrations, and relaxed with its cell in r²SCAN (our DFT code). The gap with vibrations is from one snapshot, so its difference from the gap at rest is noisy. A gap is at Γ. It passes over one filled level for every 20 anions, and up to as many empty ones that are spread over fewer than ten atoms. The optical permittivity is from r²SCAN in VASP.", "check_against_measurements": {"summary": "This method failed its check, against internal photoemission from one group on 12 channels and photoemission from seven groups on silicon. Between channels, a change in the insulator's conduction edge over the channel's valence edge was 0.68 eV off (root mean square), where 0.5 was allowed and predicting no change gives 0.70. A change of insulator was 0.69 eV off for electrons, against 0.64, and 0.87 for holes, against 0.92. Without silica, both were about twice as far off as predicting no change. Against internal photoemission, the conduction edges of insulators other than silica lay 0.5 eV too low on silicon, on average, and 0.5 eV too high on germanium. Barriers for holes were 0.7 eV too high on average, and Al₂O₃'s and HfO₂'s on silicon 0.9 to 2.3 eV too high. Nine of the alloy channels weren't compared, SiGe among them. The channel's gap, which the barrier for electrons subtracts, is unchecked, as are the density, the permittivity and the bonds.", "properties": {}}, "caveats": ["By our own rule, a cell is partly crystallised if its cations' strongest Bragg peak is over half a perfect crystal's. Glassy ones have 0.15 to 0.4 of it, and some lie between.", "The hybrid's gaps of these glasses can miss those of real films by about 2 eV either way. Silica's is 9.9 eV against a measured 8.9 (Afanas'ev and Stesmans, 2000)."], "quench_ps": 14.4, "partly_crystallised": true, "density_g_cm3": 4.92, "optical_permittivity_zz": 3.738, "gap_ev": {"r2scan": 2.85, "hse06": 3.607, "dielectric_dependent_pbe0": 4.474, "dielectric_dependent_pbe0_with_vibrations": 4.32}, "cations": {"Hf": {"anions_around": 5.833, "median_bond_angstrom": 2.101}, "Mg": {"anions_around": 4.708, "median_bond_angstrom": 2.073}}, "largest_force_left_ev_angstrom": 0.041, "structure_from_learned_potential": {"lattice_angstrom": [[11.353, 0.0, 0.0], [0.0, 11.353, 0.0], [0.0, 0.0, 11.353]], "sites_fractional": [["Mg", 0.4863, 0.1974, 0.8883], ["O", 0.8091, 0.5926, 0.0488], ["N", 0.2068, 0.5484, 0.2507], ["O", 0.5752, 0.9416, 0.729], ["O", 0.2794, 0.8773, 0.7146], ["O", 0.2824, 0.6036, 0.6542], ["O", 0.6238, 0.8564, 0.3997], ["Mg", 0.5183, 0.4538, 0.3917], ["N", 0.4463, 0.0635, 0.5174], ["Mg", 0.3402, 0.9302, 0.8742], ["O", 0.0274, 0.8159, 0.6188], ["N", 0.7901, 0.6867, 0.8056], ["N", 0.1224, 0.3046, 0.1607], ["O", 0.8917, 0.2703, 0.6981], ["Mg", 0.091, 0.4871, 0.1295], ["O", 0.296, 0.2084, 0.3504], ["Mg", 0.5882, 0.1499, 0.5854], ["Mg", 0.1316, 0.1134, 0.1922], ["Mg", 0.0889, 0.975, 0.9275], ["Mg", 0.629, 0.6075, 0.2246], ["O", 0.1575, 0.0121, 0.4986], ["Mg", 0.8682, 0.5373, 0.8845], ["Mg", 0.1868, 0.6898, 0.3558], ["Hf", 0.7756, 0.3018, 0.8469], ["Mg", 0.6765, 0.2709, 0.3722], ["Mg", 0.3923, 0.232, 0.4984], ["Mg", 0.0524, 0.9521, 0.376], ["Mg", 0.0703, 0.5914, 0.6585], ["O", 0.4167, 0.3132, 0.0003], ["Hf", 0.9726, 0.3093, 0.3025], ["Hf", 0.6343, 0.7741, 0.7619], ["Mg", 0.3959, 0.6317, 0.5014], ["Mg", 0.2556, 0.2579, 0.0382], ["O", 0.9092, 0.559, 0.5562], ["Mg", 0.6393, 0.6949, 0.4843], ["Mg", 0.416, 0.9846, 0.6675], ["Hf", 0.1266, 0.6955, 0.9389], ["O", 0.2608, 0.2519, 0.6054], ["O", 0.295, 0.1003, 0.1071], ["O", 0.7247, 0.4609, 0.7781], ["Mg", 0.8364, 0.0799, 0.3221], ["O", 0.5508, 0.3094, 0.5057], ["Hf", 0.7036, 0.0343, 0.8227], ["N", 0.6768, 0.3476, 0.0021], ["Mg", 0.2364, 0.1852, 0.7611], ["O", 0.6626, 0.5224, 0.5337], ["Hf", 0.7548, 0.8324, 0.2764], ["N", 0.2595, 0.568, 0.9808], ["O", 0.3736, 0.0898, 0.8097], ["N", 0.7098, 0.1041, 0.4533], ["Mg", 0.5309, 0.3767, 0.1239], ["Mg", 0.1632, 0.1825, 0.473], ["O", 0.5898, 0.0945, 0.9803], ["Hf", 0.6958, 0.187, 0.0869], ["Hf", 0.3193, 0.922, 0.1349], ["O", 0.5302, 0.6834, 0.8716], ["O", 0.5317, 0.6967, 0.6335], ["O", 0.4465, 0.8967, 0.0075], ["Mg", 0.7867, 0.494, 0.41], ["Mg", 0.5616, 0.0161, 0.392], ["O", 0.6666, 0.4386, 0.2736], ["Mg", 0.6052, 0.9416, 0.0651], ["Mg", 0.5885, 0.4129, 0.6514], ["Mg", 0.9141, 0.6418, 0.203], ["O", 0.0098, 0.1247, 0.3272], ["O", 0.5262, 0.558, 0.081], ["O", 0.5736, 0.2155, 0.218], ["Mg", 0.4221, 0.6206, 0.749], ["Mg", 0.8967, 0.8364, 0.7309], ["Hf", 0.8329, 0.7599, 0.9665], ["Mg", 0.5948, 0.5067, 0.911], ["O", 0.1032, 0.071, 0.7837], ["O", 0.7426, 0.0192, 0.1751], ["O", 0.0311, 0.7615, 0.3184], ["Mg", 0.9692, 0.3868, 0.562], ["Mg", 0.2259, 0.7584, 0.589], ["O", 0.0476, 0.664, 0.0872], ["O", 0.3718, 0.7448, 0.1685], ["Hf", 0.943, 0.7222, 0.4749], ["O", 0.1062, 0.6476, 0.5004], ["Mg", 0.7602, 0.9406, 0.5323], ["N", 0.8261, 0.0118, 0.6907], ["O", 0.1653, 0.9389, 0.2335], ["Mg", 0.7925, 0.4302, 0.1278], ["Mg", 0.1283, 0.9565, 0.6581], ["O", 0.9374, 0.4711, 0.2243], ["O", 0.5176, 0.6278, 0.3643], ["Mg", 0.3382, 0.4257, 0.8934], ["O", 0.6214, 0.7829, 0.1614], ["Mg", 0.942, 0.12, 0.7714], ["O", 0.3493, 0.4514, 0.4618], ["N", 0.8513, 0.3215, 0.4353], ["Mg", 0.7728, 0.5839, 0.6551], ["N", 0.3201, 0.7829, 0.4376], ["O", 0.775, 0.7695, 0.5854], ["Mg", 0.4103, 0.1544, 0.2305], ["Mg", 0.2493, 0.4284, 0.603], ["O", 0.0358, 0.584, 0.8345], ["N", 0.9848, 0.8322, 0.9038], ["O", 0.4703, 0.4556, 0.7823], ["N", 0.7937, 0.6709, 0.3388], ["O", 0.0937, 0.4255, 0.6678], ["O", 0.6334, 0.2082, 0.7553], ["O", 0.2062, 0.3094, 0.8788], ["Mg", 0.0519, 0.8307, 0.1582], ["Mg", 0.4624, 0.789, 0.3214], ["O", 0.4349, 0.9743, 0.2665], ["Mg", 0.3167, 0.9631, 0.435], ["Hf", 0.3431, 0.5713, 0.1402], ["O", 0.4033, 0.4131, 0.2311], ["Hf", 0.247, 0.3898, 0.32], ["O", 0.2132, 0.8652, 0.9873], ["N", 0.7153, 0.8869, 0.9284], ["N", 0.8262, 0.1415, 0.9293], ["Mg", 0.8262, 0.1864, 0.5605], ["O", 0.0255, 0.0659, 0.0592], ["O", 0.9295, 0.3765, 0.9298], ["Mg", 0.506, 0.7324, 0.0345], ["Mg", 0.8684, 0.993, 0.0442], ["Mg", 0.0738, 0.4053, 0.8322], ["O", 0.1016, 0.3445, 0.4273], ["O", 0.8761, 0.9148, 0.395], ["Mg", 0.971, 0.2342, 0.0376], ["O", 0.8476, 0.2489, 0.1738], ["O", 0.8791, 0.8308, 0.1379]]}, "structure_after_r2scan": {"lattice_angstrom": [[11.356, -0.321, -0.1], [-0.321, 11.687, -0.053], [-0.1, -0.053, 10.996]], "sites_fractional": [["Mg", 0.488, 0.1864, 0.8879], ["O", 0.8085, 0.5909, 0.0624], ["N", 0.2119, 0.5446, 0.2578], ["O", 0.5709, 0.9441, 0.7174], ["O", 0.2782, 0.8763, 0.7071], ["O", 0.2761, 0.5914, 0.6466], ["O", 0.626, 0.8571, 0.3995], ["Mg", 0.5282, 0.4549, 0.3924], ["N", 0.4494, 0.0705, 0.5066], ["Mg", 0.3563, 0.9059, 0.8656], ["O", 0.9992, 0.8681, 0.5813], ["N", 0.7237, 0.655, 0.835], ["N", 0.1252, 0.3024, 0.1652], ["O", 0.9008, 0.2586, 0.7093], ["Mg", 0.089, 0.4824, 0.1282], ["O", 0.2954, 0.2081, 0.3437], ["Mg", 0.5951, 0.1559, 0.578], ["Mg", 0.136, 0.1122, 0.2058], ["Mg", 0.0891, 0.9642, 0.9283], ["Mg", 0.6351, 0.6055, 0.2099], ["O", 0.1776, 0.0192, 0.5008], ["Mg", 0.8702, 0.5323, 0.8933], ["Mg", 0.1803, 0.6897, 0.3576], ["Hf", 0.7849, 0.2982, 0.849], ["Mg", 0.6824, 0.2706, 0.3736], ["Mg", 0.3945, 0.2338, 0.4991], ["Mg", 0.0454, 0.9592, 0.4045], ["Mg", 0.0826, 0.584, 0.6561], ["O", 0.422, 0.3013, 0.9946], ["Hf", 0.975, 0.3174, 0.3255], ["Hf", 0.6133, 0.7779, 0.7573], ["Mg", 0.3927, 0.6184, 0.4837], ["Mg", 0.2586, 0.2498, 0.0393], ["O", 0.9052, 0.5739, 0.565], ["Mg", 0.6367, 0.6926, 0.4776], ["Mg", 0.4129, 0.9955, 0.6601], ["Hf", 0.1261, 0.6906, 0.9404], ["O", 0.2638, 0.2493, 0.6099], ["O", 0.2925, 0.0953, 0.1089], ["O", 0.7695, 0.4444, 0.7496], ["Mg", 0.8386, 0.0827, 0.3145], ["O", 0.5593, 0.3091, 0.5041], ["Hf", 0.6999, 0.0366, 0.816], ["N", 0.6855, 0.3464, 0.0028], ["Mg", 0.2372, 0.1774, 0.7655], ["O", 0.6582, 0.5273, 0.5303], ["Hf", 0.755, 0.8303, 0.2717], ["N", 0.2427, 0.552, 0.9779], ["O", 0.3712, 0.0805, 0.8094], ["N", 0.7153, 0.1062, 0.4479], ["Mg", 0.5356, 0.3712, 0.12], ["Mg", 0.164, 0.1815, 0.4724], ["O", 0.5944, 0.0907, 0.9759], ["Hf", 0.6992, 0.1861, 0.0891], ["Hf", 0.3149, 0.9229, 0.1338], ["O", 0.468, 0.7388, 0.8523], ["O", 0.5227, 0.6904, 0.6209], ["O", 0.4465, 0.9069, 0.0165], ["Mg", 0.7881, 0.4995, 0.4129], ["Mg", 0.5656, 0.0128, 0.3891], ["O", 0.669, 0.4408, 0.2685], ["Mg", 0.6096, 0.9415, 0.0604], ["Mg", 0.5975, 0.4124, 0.6501], ["Mg", 0.9162, 0.6364, 0.2106], ["O", 0.0132, 0.1335, 0.3531], ["O", 0.5234, 0.5653, 0.0621], ["O", 0.5753, 0.2162, 0.218], ["Mg", 0.4179, 0.6106, 0.7426], ["Mg", 0.8942, 0.8664, 0.7213], ["Hf", 0.8208, 0.7571, 0.9628], ["Mg", 0.6158, 0.5169, 0.9153], ["O", 0.1023, 0.061, 0.7851], ["O", 0.7397, 0.018, 0.1695], ["O", 0.0223, 0.7485, 0.3185], ["Mg", 0.9225, 0.4008, 0.6125], ["Mg", 0.2545, 0.7537, 0.591], ["O", 0.0488, 0.6666, 0.0916], ["O", 0.3652, 0.7432, 0.1571], ["Hf", 0.9381, 0.7304, 0.4812], ["O", 0.1037, 0.6844, 0.5224], ["Mg", 0.7559, 0.9433, 0.5275], ["N", 0.8247, 0.0235, 0.6867], ["O", 0.1637, 0.939, 0.2465], ["Mg", 0.7985, 0.4283, 0.1332], ["Mg", 0.1371, 0.9545, 0.6546], ["O", 0.9419, 0.4699, 0.2367], ["O", 0.5159, 0.6243, 0.3473], ["Mg", 0.3505, 0.4166, 0.8934], ["O", 0.6222, 0.7827, 0.1487], ["Mg", 0.9482, 0.12, 0.7841], ["O", 0.3601, 0.4415, 0.4626], ["N", 0.8507, 0.3334, 0.4519], ["Mg", 0.7649, 0.5971, 0.663], ["N", 0.3278, 0.7772, 0.4298], ["O", 0.7675, 0.7735, 0.6055], ["Mg", 0.414, 0.1455, 0.2373], ["Mg", 0.2288, 0.4115, 0.5856], ["O", 0.0267, 0.5875, 0.8299], ["N", 0.9747, 0.8193, 0.8865], ["O", 0.4896, 0.4666, 0.7879], ["N", 0.7867, 0.6743, 0.3402], ["O", 0.0834, 0.424, 0.6727], ["O", 0.6366, 0.2078, 0.7559], ["O", 0.208, 0.3038, 0.8784], ["Mg", 0.0463, 0.8323, 0.167], ["Mg", 0.4647, 0.7847, 0.3133], ["O", 0.4348, 0.9706, 0.2671], ["Mg", 0.3178, 0.9564, 0.4241], ["Hf", 0.3425, 0.571, 0.139], ["O", 0.4051, 0.4174, 0.2173], ["Hf", 0.2524, 0.3818, 0.3081], ["O", 0.2101, 0.8572, 0.9818], ["N", 0.7197, 0.889, 0.9152], ["N", 0.8304, 0.145, 0.936], ["Mg", 0.8405, 0.1772, 0.562], ["O", 0.0272, 0.0589, 0.0638], ["O", 0.9404, 0.3842, 0.9499], ["Mg", 0.4933, 0.7394, 0.0277], ["Mg", 0.8647, 0.9935, 0.0406], ["Mg", 0.0899, 0.4163, 0.848], ["O", 0.1205, 0.3478, 0.4335], ["O", 0.8715, 0.9227, 0.3834], ["Mg", 0.9774, 0.2319, 0.0505], ["O", 0.8507, 0.24, 0.193], ["O", 0.8772, 0.8358, 0.1309]]}, "run_times": ["r²SCAN and HSE06 on the channel's crystal in our DFT code (8 atoms): 44 s on 16 vCPUs (Intel Xeon).", "melt, quench and vibrations of the glass with PET-MAD, 6 runs (125 atoms): 2,542 to 2,784 s each on 4 vCPUs (AMD EPYC).", "r²SCAN relaxation of the glass in our DFT code, 6 runs (125 atoms): 129 to 485 s each on 16 vCPUs (AMD EPYC).", "levels of the glass in our DFT code, once with HSE06 and twice with dielectric-dependent PBE0, 6 runs (125 atoms): 447 to 777 s each on 16 vCPUs (AMD EPYC, Intel Xeon).", "melt and quench of the insulator on the channel with PET-MAD, 10 runs (259 atoms): 1,091 to 1,619 s each on 16 vCPUs (AMD EPYC).", "r²SCAN relaxation of the stack in our DFT code, 10 runs (259 atoms): 233 to 690 s each on 16 vCPUs (AMD EPYC, Intel Xeon)."]}